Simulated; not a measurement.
{"formula": "Cs2Na(CO3)2", "space_group": "R-3m", "property": "relaxed structure and formation energy", "method": {"name": "r²SCAN", "program": "dft", "known_error": "On oxides and halides in our tests, it missed measured formation enthalpies by 0.07 eV per atom and volumes by 1% on average. Its competing phases and elements may have used any of our builds. Put on one zero, their energies agreed within 0.13 meV per atom in nine of ten, but about one magnetic run in fifty ended in another state."}, "notes": ["A learned potential took the relaxation's first steps, and DFT finished it. No distortion of lower symmetry was looked for, except any that an order of spins or orbitals brings, so the crystal may be unstable against one.", "The hull is built from a list of measured and predicted phases of these elements, in the same method. Most of those were relaxed by a learned potential and then loosely by DFT, which in a few left the potential's cell as it was.", "The states at the Fermi level are averaged over about 0.1 eV.", "The formation energy is relative to bcc Cs, bcc Na, graphite and O₂ molecules.", "Our list of phases has no other structure of this formula, so none was compared.", "r²SCAN can give a metal moments that are too large, or that the real one lacks, and can choose the wrong order."], "caution": "Some of these results are doubtful; see the notes after them.", "structure": {"cell": {"a": 5.857, "c": 18.214}, "sites": [["Cs", "6c", 0, 0, 0.218], ["Na", "3a", 0, 0, 0], ["C", "6c", 0, 0, 0.4042], ["O", "18h", 0.1263, 0.8737, 0.5959]], "relaxed_in": "r²SCAN", "before_relaxation": {"source": "a calculated one from the Alexandria database", "space_group": "R-3m", "cell": {"a": 5.909, "c": 19.318}, "sites": [["Cs", "6c", 0, 0, 0.2194], ["Na", "3a", 0, 0, 0], ["C", "6c", 0, 0, 0.4039], ["O", "18h", 0.1265, 0.8735, 0.596]]}}, "values": {"formation_energy_eV_per_atom": -1.714, "energy_above_hull_meV_per_atom": 30, "cohesive_energy_eV_per_atom": 4.87, "band_gap_eV": 0.0, "states_at_fermi_level_per_eV_per_atom": 0.74, "unenhanced_sommerfeld_coefficient_mJ_per_K2_per_mol_of_atoms": 1.74, "density_g_per_cm3": 3.76, "volume_Å3_per_atom": 16.4, "magnetic_order": "ferromagnetic", "kind_of_order_is_decided_in_this_method": false, "net_moment_μB_per_formula_unit": 1.0, "dimensions_of_bonding": 3, "is_polar": false, "nearest_neighbours_Å": {"C–O": 1.28, "Na–O": 2.46, "Cs–O": 3.07}, "neighbours": {"Cs": "12 O (6 at 3.07, 3 at 3.41 and 3 at 3.62 Å) and 4 C (1 at 3.39 and 3 at 3.48 Å)", "Na": "6 O at 2.46 Å [NaO₆ octahedron, angles 85 to 95°]", "C": "3 O at 1.28 Å and 4 Cs (1 at 3.39 and 3 at 3.48 Å)", "O": "1 C at 1.28 Å, 1 Na at 2.46 Å and 4 Cs (2 at 3.07, 1 at 3.41 and 1 at 3.62 Å)"}, "shortest_distances_of_other_pairs_Å": {"Cs–Cs": 3.86, "Cs–Na": 3.97}, "lowest_mixture_of_other_formulas": [{"formula": "Cs2C2O5", "space_group": "P2_1", "share_of_atoms": 0.409, "formation_energy_eV_per_atom": -1.755, "structure_is_from": "our own calculations"}, {"formula": "Cs2CO3", "space_group": "P2_1/c", "share_of_atoms": 0.273, "formation_energy_eV_per_atom": -1.882, "structure_is_from": "the Materials Project"}, {"formula": "Na2CO3", "space_group": "C2/m", "share_of_atoms": 0.273, "formation_energy_eV_per_atom": -1.875, "structure_is_from": "the Materials Project"}, {"formula": "O2", "space_group": "C2/m", "share_of_atoms": 0.045, "formation_energy_eV_per_atom": -0.028, "structure_is_from": "the Materials Project"}], "energy_above_that_mixture_meV_per_atom": 30}, "notes_on_the_results": {"notes": ["Through its 6 O, Na shares corners with 6 C. Through its 3 O, C shares corners with 3 Na. That count leaves out Cs.", "The relaxed crystal is itself among the listed phases, one from Alexandria.", "The magnetic order is undecided, since a rougher run with opposed spins, which are slight within the atomic spheres, ended near or below parallel spins and wasn't followed up.", "Its Fermi level lies less than 0.1 eV above a gap of about 0.5 eV, with 1 electron between them for every 11 atoms, and about 0.2 eV below a gap of about 5.2 eV, with 1 hole between them for every 11 atoms. The crystal's carriers and moments are those of holes in its anions' p bands. A functional without exact exchange spreads such holes too far, and so can a hybrid on the same symmetric structure. A real crystal would probably trap them, on single anions or in bonds between two, and not be a magnetic metal."]}, "run_times": {"relaxation_and_ground_state": ["The learned potential PET-MAD, first guess at the structure, which DFT may not use (11 atoms): 16 s on 4 vCPUs (AMD EPYC).", "r²SCAN single point, 6 runs (11 atoms): from 7 s (196 k-points, light settings) to 19 s (196 k-points, spin-polarised, light settings) on 4 vCPUs (Intel Xeon), summing to 74 s.", "r²SCAN single point, 5 runs (spin-polarised): from 7 s (22 atoms, 98 k-points, light settings) to 18 s (11 atoms, 196 k-points, light settings) on 16 vCPUs (Intel Xeon), summing to 54 s.", "r²SCAN relaxation (11 atoms, 245 k-points, spin-polarised, 6 steps): 10 s on 16 vCPUs (AMD EPYC).", "r²SCAN single point with band energies, 2 runs (11 atoms, 675 k-points, spin-polarised): 19 s (bands at 3 k-points) and 27 s (bands at 162 k-points) on 16 vCPUs (Intel Xeon).", "Together these used 35 vCPU-minutes."]}}